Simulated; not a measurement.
{"formula": "CaPt2ZnAl", "space_group": "I-4m2", "property": "plasma frequency and Fermi velocity", "method": {"name": "r²SCAN", "program": "The DFT code and BoltzTraP2 26.3.1", "known_error": "In our tests on 28 metals, its plasma frequencies missed the measured ones by 13% in the median and were mostly too high, most of all in the magnets Fe and FeSn, at 1.7 and 2.6 times the measured."}, "notes": ["BoltzTraP2 interpolated the bands from 187 irreducible k-points. The sums over the Fermi surface are at 300 K, without spin–orbit coupling. The plasma frequency is Drude's, unscreened. All electrons are taken to have one mean free path λ, which isn't calculated. Correlations that make electrons heavier are left out."], "values": {"plasma_frequency_eV": 5.87, "rms_fermi_velocity_1e5_m_per_s": 8.47, "resistivity_times_mean_free_path_1e-16_ohm_m2": 12.6, "lowest_plasma_frequency_eV": 5.83, "highest_plasma_frequency_eV": 5.95, "resistivity_times_mean_free_path_along_best_axis_1e-16_ohm_m2": 12.4, "resistivity_times_mean_free_path_along_worst_axis_1e-16_ohm_m2": 13.1}, "structure": {"cell": {"a": 4.024, "c": 11.48}, "sites": [["Ca", "2a", 0, 0, 0], ["Pt", "4e", 0, 0, 0.384], ["Zn", "2c", 0, 0.5, 0.25], ["Al", "2d", 0, 0.5, 0.75]], "relaxed_in": "r²SCAN", "starting_structure": "a calculated one from the Alexandria database"}, "ground_state": {"method": "r²SCAN", "program": "dft", "energy_above_hull_meV_per_atom": 35, "magnetic_order": "none"}, "notes_on_the_results": {"notes": ["The plasma frequency is 5.83 eV in the ab plane and 5.95 along c, with a root mean square of 5.87. On their own k-mesh, these sums have 0.34 states per eV and atom at the Fermi level.", "The resistivity times λ is 12.4 × 10⁻¹⁶ Ω m² in the ab plane and 13.1 along c, with a harmonic mean of 12.6."]}, "run_times": {"this_property": ["r²SCAN single point with band energies, 3 runs (5 atoms, 512 k-points): from 15 s (bands at 87 k-points) to 31 s (bands at 320 k-points) on 4 vCPUs (Intel Xeon), summing to 67 s.", "BoltzTraP2, band interpolation and Boltzmann transport, 2 runs (5 atoms, 5 bands): 10 s (87 irreducible k-points) and 10 s (187 irreducible k-points) on 4 vCPUs (AMD EPYC).", "Together these used 5.8 vCPU-minutes."]}}